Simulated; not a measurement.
{"formula": "CaTa2O6", "space_group": "Pnma", "property": "barrier to an ion's migration", "of": {"ion": "O", "charge": -2, "mechanism": "vacancy", "path": "the easiest"}, "method": {"name": "HSE06 in a supercell, on paths from nudged elastic bands in the learned potential PET-MAD", "program": "The DFT code, with UPET 0.3.1 and ASE 3.30 for the paths", "known_error": "In our tests on 21 barriers of charged defects in insulators, nearly all of them vacancies, HSE06 missed the measured one by 0.16 eV on average and was too low in 17, where r²SCAN missed by 0.13 eV."}, "notes": ["The barrier is the least energy, above the lowest form of one isolated vacancy, at which the hops that were found join into an endless path. The energy to make the vacancy, its binding to other defects, and zero-point motion are left out.", "The supercell has 72 atoms and repeats every 9.2 Å, with the crystal's lattice held. The vacancy is made by removing O²⁻, against a uniform background charge, so no polaron goes with it. The lattice is r²SCAN's, and HSE06's own could give another barrier. The potential has no notion of charge, so its own energies may be those of another charge.", "The potential's own figures come from structures that the learned potential PET-MAD relaxed and DFT didn't. The potential was trained on r²SCAN, and has no notion of charge.", "HSE06 samples the supercell's whole zone with one special k-point.", "Within one search, any second potential only recalculates the energies, with no atom moved, and its figures aren't given here.", "An element's sites are numbered in the order in which the structure lists them.", "The search follows a limited number of forms and hops, and can miss a lower path.", "Fixed settings of the search for hops, unless a run says otherwise: BFGS relaxes the defect's forms to 0.015 eV/Å or for 150 steps, whichever comes first. Each hop is first relaxed halfway along, in up to 5 of the roomiest ways past the atoms in between. Only hops that may bear on a barrier, and a few more, get a band, by one of those ways. Another way gets one only if its middle lies below that band's top, so a lower way can be missed. A band starts with 5 to 9 images between its ends, and has springs of 1 eV/Å² and the improved tangent. FIRE moves it to 0.3 eV/Å or for 25 steps, and then, with its top image climbing and looser limits for the others, to 0.04 eV/Å or for 80 steps. A band that passes a resting place is split there. A top image that hasn't settled is then moved on its own, by BFGS. A hop is given up if its ends relax to other places, if over 0.12 eV/Å is left on its top image, or if an atom jumps over 2.2 Å between images. In a larger cell BFGS relaxes each form and saddle to 0.01 eV/Å or for 110 steps, with a saddle kept from moving along its unstable mode, or along its band if none is found. It counts as lost there if its fastest atom's distance to one of its 4 nearest neighbours changes by over 0.3 Å. Any band still running 120 minutes into the search is stopped, and so is any relaxation at 180 minutes.", "Fixed settings of the denser bands in PET-MAD: up to 12 hops that still have no saddle, and may decide the easiest path or the barrier that was asked for, get such bands from two starts, and keep the lower. Those have 7 to 35 images between their ends, whatever number the run has set, and springs of 5 eV/Å². FIRE moves them whole for up to 250 steps, and only then do their top images climb, by BFGS. They are given up 220 minutes into the search, and in this potential the search's other two limits on time are 180 minutes longer than usual.", "Fixed settings of DFT's correction of a hop: it takes up to 10 quasi-Newton steps, which start from the potential's force constants and move no atom over 0.2 Å. They end once the next is predicted to change the energy by under 0.02 eV, or 0.06 after the last that is allowed, and that change is added. A saddle whose first forces reach 0.15 eV/Å (rms) is also tested by a step off it, if any step is left. HSE06 takes its own such steps after the semilocal functional's, from that one's geometry and force constants wherever it has settled the cell.", "The values leave out spin–orbit coupling.", "The remaining notes are on the crystal's structure and ground state.", "In a wide-gap oxide of Ti, V, Nb, Ta, Mo or W, the gap in r²SCAN is typically 0 to 15% below the measured edge of absorption, by our tests."], "caution": "Some of these results are doubtful; see the notes after them.", "structure": {"cell": {"a": 11.095, "b": 7.505, "c": 5.362}, "sites": [["Ca", "4c", 0.0418, 0.25, 0.0417], ["Ta", "8d", 0.1412, 0.5056, 0.5378], ["O", "4c", 0.1448, 0.25, 0.4479], ["O", "4c", 0.378, 0.25, 0.1629], ["O", "8d", 0.024, 0.5406, 0.2711], ["O", "8d", 0.2123, 0.061, 0.8702]], "relaxed_in": "r²SCAN", "starting_structure": "a measured one from the Crystallography Open Database"}, "values": {"barrier_eV": 0.96, "path_crosses_the_crystal": "along b", "hops_calculated_in_DFT": [{"between": "O3 and O3", "length_Å": 2.59, "saddle_above_the_lowest_form_eV": 0.58}, {"between": "O1 and O3", "length_Å": 2.73, "saddle_above_the_lowest_form_eV": 0.96}, {"between": "O2 and O3", "length_Å": 2.84, "saddle_above_the_lowest_form_eV": 1.08}], "energy_above_the_lowest_form_eV": {"O2": 0.0, "O1": 0.01, "O3": 0.19, "O4": 0.64}, "neighbours_of_the_moving_ion": {"at_the_limiting_saddle": "1 Ta at 1.80 Å and 1 Ca at 2.17 Å", "nearest_other_atom_there": "O at 2.58 Å", "nearest_Ta_there_had_they_not_moved": "1.53 Å", "nearest_Ta_when_it_is_on_its_lattice_site": "2 at 1.95 to 2.13 Å"}, "by_the_learned_potential_alone": {"barrier_without_size_correction_eV": null, "energies_along_the_limiting_hop_without_size_correction_eV": [0.0, 0.22, 0.7, 1.0, 0.84, 0.42, 0.08], "limiting_hop_bows_by_Å": 0.1}}, "ground_state": {"method": "r²SCAN", "program": "dft", "energy_above_hull_meV_per_atom": 0, "magnetic_order": "none"}, "notes_on_the_results": {"notes": ["As the potential relaxes it in this supercell, without DFT, the vacancy is lowest at O1. It is 0.08 eV higher at O3, 0.08 eV higher at O2 and 0.49 eV higher at O4.", "The potential's figures are counted from its own lowest form, which it puts 0.08 eV below the one that is lowest in HSE06.", "The barrier isn't corrected for the strain between the defect and its periodic copies, which is often worth 0.1 eV. The potential's correction, from a cell of 288 atoms (15.4 Å), wasn't applied, since its energies shift there against each other by up to 0.22 eV, which is more than strain would explain, so the cell's size may matter more than usual. The potential's own barrier is about the same in both cells, at 1.00 and 1.01 eV. By a sum over point charges, the charge's interaction with its copies makes the barrier too high by about 0.5 eV divided by the static permittivity, which wasn't calculated.", "For comparison, r²SCAN by the DFT code puts the limiting saddle 0.96 eV above the same form of the vacancy, in the same supercell, where HSE06 has 0.96.", "On the vacancy as r²SCAN had relaxed it, HSE06 found forces of 0.13 eV/Å (rms), and took 1 step, which moved atoms by up to 0.03 Å. On the saddle as r²SCAN had relaxed it, HSE06 found forces of 0.13 eV/Å (rms), and took 1 step, which moved atoms by up to 0.03 Å.", "Of 24 candidate hops, the potential has a finished band for 12. The search dropped 1 of the 24 beforehand, for lying over about 8 eV halfway or for sliding to another resting place. With no correction for the cell's size, it has the limiting hop's top at 1.00 eV. The lowest hops that this calculation left to the potential are one from O2 to O4, of 2.80 Å, with its top at 1.23 eV; one from O3 to O4, of 2.73 Å, at 1.32 eV; one from O1 to O4, of 2.78 Å, at 1.36 eV. Those with no finished band include one from O1 to O3, of 2.87 Å, whose roughly relaxed middle lies at 1.50 eV.", "HSE06's barrier was sought only for the easiest path. In the semilocal functional, the easiest path takes 0.96 eV, and joining hops into one network in all three directions takes 1.33 eV, by a calculation that rests partly on structures which only the potential relaxed.", "The potential's own barrier has no value, since the vacancy's forms shift against each other by 0.21 eV between supercells of 72 and 288 atoms. Taken as they stand, its energies give 1.00 eV in this supercell."]}, "run_times": {"this_property": ["HSE06 single point, 15 runs: from 19 s (36 atoms, 8 k-points) to 45 s (71 atoms, 1 k-point, charged cell) on 16 vCPUs (AMD EPYC), summing to 8.2 min.", "r²SCAN single point, 16 runs: from 10 s (36 atoms, 8 k-points) to 20 s (71 atoms, 1 k-point, charged cell) on 4 vCPUs (AMD EPYC), summing to 4.7 min.", "The learned potential PET-MAD, relaxations and nudged elastic bands for a vacancy's hops, then single points of the smaller cell in PET-OMat (71 atoms, at least 12 paths, minima and saddles relaxed again with 287 atoms): 15 min on 16 vCPUs (AMD EPYC).", "The learned potential PET-MAD, finite-difference Hessian to precondition DFT's steps, 7 runs (71 atoms): 62 to 76 s each on 4 vCPUs (AMD EPYC), summing to 8.5 min.", "Together these used 7.2 vCPU-hours."]}}